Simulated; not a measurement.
{"formula": "Rb2KMnO4", "space_group": "Imm2", "property": "relaxed structure and formation energy", "method": {"name": "r²SCAN+U (U = 1.7 eV on Mn)", "program": "dft", "known_error": "On oxides and halides with a U in our tests, it missed measured formation enthalpies by 0.03 eV per atom and volumes by 1% on average. Its competing phases and elements may have used any of our builds. Put on one zero, their energies agreed within 0.13 meV per atom in nine of ten, but about one magnetic run in fifty ended in another state."}, "notes": ["A learned potential took the relaxation's first steps, and DFT finished it. No distortion of lower symmetry was looked for, except any that an order of spins or orbitals brings, so the crystal may be unstable against one.", "The hull is built from a list of measured and predicted phases of these elements, in the same method. Most of those were relaxed by a learned potential and then loosely by DFT, which in a few left the potential's cell as it was.", "The energies of the metals with a U, and of O₂, F₂ and Cl₂, each have a shift that is fitted to measured formation enthalpies.", "A label such as O1 counts that element's sites, in the structure's order.", "The formation energy is relative to bcc Rb, bcc K, Mn's fitted energy and O₂'s fitted energy.", "Our list of phases has no other structure of this formula, so none was compared.", "In our tests on oxides, the gap in r²SCAN with a U missed measured ones by 0.5 eV on average, and was about as often too wide as too narrow.", "r²SCAN+U can choose the wrong magnetic order, or give one to a crystal that really has none."], "caution": "Some of these results are doubtful; see the notes after them.", "values": {"formation_energy_eV_per_atom": -1.741, "energy_above_hull_meV_per_atom": 59, "band_gap_eV": 2.22, "gap_is_direct": true, "least_direct_gap_eV": 2.22, "density_g_per_cm3": 3.38, "volume_Å3_per_atom": 20.2, "magnetic_order": "ferromagnetic", "kind_of_order_is_decided_in_this_method": false, "net_moment_μB_per_formula_unit": 2.0, "dimensions_of_bonding": 3, "is_polar": true, "nearest_neighbours_Å": {"Mn–O": 1.69, "K–O": 2.47, "Rb–O": 2.73}, "neighbours": {"Rb": "7 O at 2.73 to 3.17 Å", "K": "4 O (2 at 2.47 and 2 at 2.74 Å) [KO₄, all to one side, with angles of 82, 87 and 158°]", "Mn": "4 O at 1.69 Å [MnO₄ tetrahedron]", "O1": "1 Mn at 1.69 Å, 1 K at 2.47 Å and 4 Rb (2 at 2.94 and 2 at 3.14 Å)", "O2": "1 Mn at 1.69 Å, 3 Rb (1 at 2.73 and 2 at 3.17 Å) and 1 K at 2.74 Å"}, "shortest_distances_of_other_pairs_Å": {"Rb–Mn": 3.57, "Rb–K": 3.72, "Rb–Rb": 3.95}, "lowest_mixture_of_other_formulas": [{"formula": "Rb3MnO4", "space_group": "Pnma", "share_of_atoms": 0.667, "formation_energy_eV_per_atom": -1.792, "structure_is_by_analogy": true}, {"formula": "K3MnO4", "space_group": "Pnma", "share_of_atoms": 0.333, "formation_energy_eV_per_atom": -1.818, "structure_is_by_analogy": true}], "energy_above_that_mixture_meV_per_atom": 59}, "structure": {"cell": {"a": 6.122, "b": 8.209, "c": 6.43}, "sites": [["Rb", "4d", 0, 0.2406, 0], ["K", "2a", 0, 0, 0.4896], ["Mn", "2b", 0, 0.5, 0.555], ["O", "4c", 0.2776, 0, 0.211], ["O", "4d", 0, 0.3277, 0.4101]], "relaxed_in": "r²SCAN+U (U = 1.7 eV on Mn)", "before_relaxation": {"source": "a calculated one, made by putting other elements into a structure from the Materials Project or the Crystallography Open Database and relaxing it with the learned potential PET-OMat", "space_group": "Imm2", "cell": {"a": 6.263, "b": 8.347, "c": 6.553}, "sites": [["Rb", "4d", 0, 0.2434, 0], ["K", "2a", 0, 0, 0.4762], ["Mn", "2b", 0, 0.5, 0.5509], ["O", "4c", 0.2792, 0, 0.2061], ["O", "4d", 0, 0.3284, 0.4066]]}}, "notes_on_the_results": {"notes": ["The lowest orders that were compared lie within 1 meV per magnetic atom of each other, so in this method the crystal would order only below about 10 K, if at all, unless other pairs of spins couple more strongly.", "The magnetic order is undecided, since the lowest states are too close to rank with confidence.", "The gap depends on the order: in r²SCAN+U and on the same k-points, another state, with opposed spins and no net moment, has a gap that is 0.15 eV wider.", "Occupations of the d shells' natural orbitals, out of 1 for each spin, with U = 1.7 eV on Mn: Mn, majority 0.99 × 2, 0.49, 0.48 × 2 and minority 0.39 × 3, 0.26 × 2.", "The electrons with a U may settle in several states, and this is the lowest that a search found in this cell.", "The band gap is direct, at the zone-boundary point k = (0, 1, 0). Both edges of the gap belong to the majority spin. Here k is in the reciprocal axes of the conventional cell."]}, "run_times": {"relaxation_and_ground_state": ["r²SCAN+U single point, 14 runs: from 3 s (8 atoms, 45 k-points, light settings) to 35 s (8 atoms, 6×6×6 k-mesh, spin-polarised) on 4 vCPUs, summing to 3.5 min.", "r²SCAN+U single point (16 atoms, 108 k-points, spin-polarised): 31 s on 16 vCPUs (Intel Xeon).", "r²SCAN+U search for the lowest filling of the orbitals, 2 runs (8 atoms, 16 k-points, spin-polarised, light settings): 9 to 10 s each on 4 vCPUs (Intel Xeon).", "r²SCAN+U relaxation (8 atoms, 4×4×4 k-mesh, spin-polarised, 6 steps): 42 s on 4 vCPUs (Intel Xeon).", "r²SCAN+U single point with band energies (8 atoms, 6×6×6 k-mesh, bands at 92 k-points, spin-polarised): 26 s on 16 vCPUs (Intel Xeon).", "r²SCAN+U single point with band energies, 2 runs (8 atoms, 6×6×6 k-mesh, spin-polarised): 33 s (bands at 15 k-points) and 39 s (bands at 25 k-points) on 4 vCPUs (Intel Xeon).", "Together these used 38 vCPU-minutes."]}}